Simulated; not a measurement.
{"formula": "Y6C3Cl5", "space_group": "C2/m", "property": "plasma frequency and Fermi velocity", "method": {"name": "r²SCAN", "program": "The DFT code and BoltzTraP2 26.3.1", "known_error": "In our tests on 28 metals, its plasma frequencies missed the measured ones by 13% in the median and were mostly too high, most of all in the magnets Fe and FeSn, at 1.7 and 2.6 times the measured."}, "notes": ["BoltzTraP2 interpolated the bands from 4028 irreducible k-points. The sums over the Fermi surface are at 300 K, without spin–orbit coupling. The plasma frequency is Drude's, unscreened. All electrons are taken to have one mean free path λ, which isn't calculated. Correlations that make electrons heavier are left out."], "structure": {"cell": {"a": 16.236, "b": 3.657, "c": 12.618, "beta": 127.42}, "sites": [["Y", "4i", 0.0724, 0, 0.718], ["Y", "4i", 0.1817, 0, 0.044], ["Y", "4i", 0.4563, 0, 0.8413], ["C", "2a", 0, 0, 0], ["C", "4i", 0.3747, 0, 0.1271], ["Cl", "2d", 0, 0.5, 0.5], ["Cl", "4i", 0.1238, 0, 0.3691], ["Cl", "4i", 0.2496, 0, 0.7437]], "relaxed_in": "r²SCAN", "starting_structure": "a calculated one, made by putting other elements into a structure from the Materials Project or the Crystallography Open Database and relaxing it with the learned potential PET-OMat"}, "values": {"plasma_frequency_eV": 2.09, "rms_fermi_velocity_1e5_m_per_s": 4.66, "resistivity_times_mean_free_path_1e-16_ohm_m2": 54.4, "lowest_plasma_frequency_eV": 0.64, "highest_plasma_frequency_eV": 2.77, "resistivity_times_mean_free_path_along_best_axis_1e-16_ohm_m2": 30.3, "resistivity_times_mean_free_path_along_worst_axis_1e-16_ohm_m2": 499}, "ground_state": {"method": "r²SCAN", "program": "dft", "energy_above_hull_meV_per_atom": 0, "magnetic_order": "none"}, "notes_on_the_results": {"notes": ["The plasma frequency is 2.77 eV along b, 2.23 along a and 0.64 normal to the ab plane, with a root mean square of 2.09. On their own k-mesh, these sums have 0.16 states per eV and atom at the Fermi level.", "The resistivity times λ is 30.3 × 10⁻¹⁶ Ω m² along b, 49.5 along a and 499 normal to the ab plane, with a harmonic mean of 54.4."]}, "run_times": {"this_property": ["r²SCAN single point with band energies, 10 runs (14 atoms, 192 k-points): from 9 s (bands at 198 k-points) to 78 s (bands at 2,014 k-points) on 16 vCPUs, summing to 6.2 min.", "BoltzTraP2, band interpolation and Boltzmann transport, 4 runs (14 atoms, 2 bands): from 2 s (88 irreducible k-points) to 8 s (1,528 irreducible k-points) on 4 vCPUs (Intel Xeon), summing to 15 s.", "BoltzTraP2, band interpolation and Boltzmann transport (14 atoms, 2 bands, 4,028 irreducible k-points): 45 s on 32 vCPUs (AMD EPYC).", "Together these used 2.1 vCPU-hours."]}}